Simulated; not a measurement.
{"formula": "La2Zn3In5", "space_group": "Ibam", "property": "plasma frequency and Fermi velocity", "method": {"name": "r²SCAN", "program": "The DFT code and BoltzTraP2 26.3.1", "known_error": "In our tests on 28 metals, its plasma frequencies missed the measured ones by 13% in the median and were mostly too high, most of all in the magnets Fe and FeSn, at 1.7 and 2.6 times the measured."}, "notes": ["BoltzTraP2 interpolated the bands from 13200 irreducible k-points. The sums over the Fermi surface are at 300 K, without spin–orbit coupling. The plasma frequency is Drude's, unscreened. All electrons are taken to have one mean free path λ, which isn't calculated. Correlations that make electrons heavier are left out."], "values": {"plasma_frequency_eV": 3.7, "rms_fermi_velocity_1e5_m_per_s": 6.68, "resistivity_times_mean_free_path_1e-16_ohm_m2": 26.0, "lowest_plasma_frequency_eV": 2.81, "highest_plasma_frequency_eV": 4.09, "resistivity_times_mean_free_path_along_best_axis_1e-16_ohm_m2": 22.8, "resistivity_times_mean_free_path_along_worst_axis_1e-16_ohm_m2": 36.2}, "structure": {"cell": {"a": 11.508, "b": 12.88, "c": 6.426}, "sites": [["La", "8j", 0.2497, 0.3727, 0], ["Zn", "4a", 0, 0, 0.25], ["Zn", "8j", 0.1364, 0.6241, 0], ["In", "4b", 0.5, 0, 0.25], ["In", "8g", 0, 0.254, 0.25], ["In", "8j", 0.1409, 0.1144, 0]], "relaxed_in": "r²SCAN", "starting_structure": "a calculated one from the Alexandria database"}, "ground_state": {"method": "r²SCAN", "program": "dft", "energy_above_hull_meV_per_atom": 27, "magnetic_order": "none"}, "notes_on_the_results": {"notes": ["The plasma frequency is 4.09 eV along b, 4.06 along c and 2.81 along a, with a root mean square of 3.70. On their own k-mesh, these sums have 0.28 states per eV and atom at the Fermi level.", "The resistivity times λ is 22.8 × 10⁻¹⁶ Ω m² along b, 22.8 along c and 36.2 along a, with a harmonic mean of 26.0."]}, "run_times": {"this_property": ["r²SCAN single point with band energies, 22 runs (20 atoms, 96 k-points): from 17 s (bands at 89 k-points) to 6.9 min (bands at 1,650 k-points) on 16 vCPUs, summing to 81 min.", "BoltzTraP2, band interpolation and Boltzmann transport, 5 runs (20 atoms, 7 bands): from 3 s (37 irreducible k-points) to 19 s (1,408 irreducible k-points) on 4 vCPUs (AMD EPYC), summing to 36 s.", "BoltzTraP2, band interpolation and Boltzmann transport, 2 runs (20 atoms, 7 bands): 65 s (4,508 irreducible k-points) and 12 min (13,200 irreducible k-points) on 32 vCPUs (AMD EPYC).", "Together these used 28 vCPU-hours."]}}